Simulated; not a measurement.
{"formula": "RbCuThS3", "space_group": "Cmcm", "property": "lattice thermal conductivity", "of": {"temperature_K": 300}, "method": {"name": "the phonons' Boltzmann equation with three-phonon, four-phonon and isotope scattering, and wave-like tunnelling between branches, on forces from r²SCAN+rVV10", "program": "The DFT code, phono3py 4.13 and FourPhonon 1.3, with our own scripts for the force constants", "known_error": "In our test of r²SCAN near 300 K on 44 crystals that are bonded in three dimensions, it lay typically 13% above single crystals' measured values and 50% above polycrystals', and one in ten was off by a factor of 2."}, "notes": ["The crystal is taken as perfectly ordered, and any mixing of its elements on one kind of site, as in a solid solution, would usually lower the conductivity, and greatly if their masses differ widely.", "The conductivity is a mean over directions, for the perfect lattice as it is at 0 K, whether or not that survives to this temperature.", "The force constants were fitted to the forces in 118 randomly displaced supercells, with Born charges found by perturbation theory with r²SCAN.", "The strongest bonds set the cubic forces' share, which says little of a loosely held atom.", "The carriers' medians are weighted by the heat that each mode carries, and that of the free path needn't be the product of the other two. These medians follow whichever modes still carry the heat, so more scattering can raise them.", "The carriers' speed along a direction is only its part that way, and the figures that name no direction are of the mean.", "Branches are counted from the lowest at each wavevector.", "The phonons' mesh has 750 wavevectors, and a listed mode's share of the heat is that of all its equivalent wavevectors together. The modes nearest Γ also stand for the longer waves that the mesh misses, so their shares, and those of the lowest frequencies, depend on the mesh. The four-phonon rates are sampled at random, so the lifetime and share of a mode that is scattered mostly that way can be far off.", "Tunnelling between branches is in the conductivity, and is left out of the shares of the heat and of the medians.", "An element's sites are numbered in the order in which the structure lists them.", "Wavevectors q are in the reciprocal axes of the conventional cell. After ≡ comes the shortest equivalent one.", "The vibrations are calculated without spin–orbit coupling, which can shift them with such heavy atoms.", "The remaining notes are on the crystal's structure and ground state.", "r²SCAN+rVV10 puts Cu's and Ag's filled d levels too high, so such a compound's gap is typically 0.6 to 1.1 eV too narrow, and can close."], "structure": {"cell": {"a": 4.081, "b": 14.297, "c": 10.563}, "sites": [["Rb", "4c", 0, 0.2583, 0.25], ["Cu", "4c", 0, 0.5341, 0.25], ["Th", "4a", 0, 0, 0], ["S", "4c", 0, 0.9412, 0.25], ["S", "8f", 0, 0.3769, 0.5669]], "relaxed_in": "r²SCAN+rVV10", "starting_structure": "a calculated one from the Alexandria database"}, "values": {"conductivity_W_per_m_K": 1.8, "conductivity_by_axis_W_per_m_K": {"a": 2.7, "b": 0.75, "c": 2.1}, "isotopically_pure_conductivity_W_per_m_K": 1.9, "conductivity_in_100_nm_grains_W_per_m_K": 1.4, "conductivity_by_axis_within_one_100_nm_grain_W_per_m_K": {"a": 2.1, "b": 0.52, "c": 1.7}, "frequency_below_which_heat_is_carried_in_100_nm_grains_cm-1": {"50%": 47, "90%": 231}, "percent_of_heat_by_the_lowest_three_branches_in_100_nm_grains": 50, "lattice_thermal_diffusivity_mm2_per_s": 1.2, "isochoric_heat_capacity_MJ_per_m3_K": 1.51, "heat_carriers": {"median_free_path_nm": 17, "median_speed_km_per_s": 1.8, "median_lifetime_ps": 10.0, "percent_of_heat_capacity_that_carries_half_the_heat": 1.8}, "heat_carriers_along_the_best_direction": {"median_speed_km_per_s": 1.5, "median_lifetime_ps": 9.6, "percent_of_heat_capacity_that_carries_half_the_heat": 1.2}, "heat_carriers_along_the_worst_direction": {"median_speed_km_per_s": 1.3, "median_lifetime_ps": 24, "percent_of_heat_capacity_that_carries_half_the_heat": 0.2}, "frequency_below_which_heat_is_carried_cm-1": {"50%": 42, "90%": 119}, "percent_of_heat_by_frequency_cm-1": {"0 to 50": 61, "50 to 100": 25, "100 to 150": 5, "150 to 200": 0, "200 to 250": 2, "250 to 300": 2, "over 300": 5}, "percent_of_heat_by_branch": {"1": 18, "2": 18, "3": 22, "4": 10, "5": 6, "6": 2, "7 to 36": 24}, "modes_that_carry_the_most_heat": [{"branch": 3, "at": "q = (0, 0, 1/5)", "equivalent_wavevectors": 2, "frequency_cm-1": 30, "speed_km_per_s": 3.8, "lifetime_ps": 34, "percent_of_heat": 2.3}, {"branch": 3, "at": "q = (1/15, 0, 0)", "equivalent_wavevectors": 2, "frequency_cm-1": 23, "speed_km_per_s": 4.2, "lifetime_ps": 31, "percent_of_heat": 2.1}, {"branch": 3, "at": "q = (0, 1/5, 1/5)", "equivalent_wavevectors": 4, "frequency_cm-1": 30, "speed_km_per_s": 3.3, "lifetime_ps": 23, "percent_of_heat": 1.8}, {"branch": 2, "at": "q = (0, 0, 1/5)", "equivalent_wavevectors": 2, "frequency_cm-1": 15, "speed_km_per_s": 2.3, "lifetime_ps": 70, "percent_of_heat": 1.8}, {"branch": 2, "at": "q = (1/15, 0, 0)", "equivalent_wavevectors": 2, "frequency_cm-1": 13, "speed_km_per_s": 2.4, "lifetime_ps": 82, "percent_of_heat": 1.8}, {"branch": 3, "at": "q = (0, 1/5, 0)", "equivalent_wavevectors": 2, "frequency_cm-1": 13, "speed_km_per_s": 2.7, "lifetime_ps": 77, "percent_of_heat": 1.7}, {"branch": 4, "at": "q = (2/15, 1/5, 1/5)", "equivalent_wavevectors": 8, "frequency_cm-1": 53, "speed_km_per_s": 3.4, "lifetime_ps": 14, "percent_of_heat": 1.6}, {"branch": 2, "at": "q = (1/15, 0, 1/5)", "equivalent_wavevectors": 4, "frequency_cm-1": 24, "speed_km_per_s": 2.7, "lifetime_ps": 29, "percent_of_heat": 1.5}], "heat_capacity_weighted_anharmonic_linewidth_percent_of_frequency": 2.9, "cubic_forces_at_classical_thermal_displacements_percent_of_harmonic": 21, "four_phonon_percent_of_heat_carrying_phonons_scattering": 17, "tunnelling_percent_of_conductivity": 7}, "ground_state": {"method": "r²SCAN+rVV10", "program": "dft", "energy_above_hull_meV_per_atom": 0, "magnetic_order": "none"}, "notes_on_the_results": {"notes": ["The conductivity would be 27% higher without four-phonon scattering, and 1% lower in the relaxation-time approximation.", "Our own correction for the longest sound waves, which phono3py's mesh samples poorly, gives 10% of the conductivity.", "The grains' walls are taken to scatter every phonon. The conductivity in grains includes 0.12 W/(m K) of tunnelling, which was calculated again with the walls' scattering added to the modes' widths. The values by axis within one grain include tunnelling.", "Tunnelling isn't calculated again for the mean values without four-phonon scattering and with one isotope of each element, but is held at 0.12 W/(m K).", "By the fitted force constants, the lowest optical mode at Γ is 46 cm⁻¹, with 54% of its kinetic energy on Th, 34% on Rb and 12% on S; and the lowest mode of the waves that double the cell, at the zone-boundary point q = (1, 0, 0) ≡ (0, 1, 0), is 15 cm⁻¹, moving the atoms mostly along c, with 46% of its kinetic energy on Th, 25% on Rb, 19% on S (16% on S2) and 11% on Cu. Under 40 cm⁻¹ the fit can be off by tens of cm⁻¹, and can hide a weak instability. A mode can be low because its atoms are heavy, so these shares needn't show which atom is held most loosely.", "A separate calculation of its harmonic spectrum, by frozen waves, found no imaginary mode at its own wavevectors."]}, "run_times": {"this_property": ["Drawing of randomly displaced supercells: 1 s on 4 vCPUs (Intel Xeon).", "r²SCAN+rVV10 single point, 122 runs: from 6 s (36 atoms, 2×2×2 k-mesh) to 46 s (60 atoms, 18 k-points) on 16 vCPUs, summing to 30 min.", "r²SCAN DFPT permittivity and Born charges with their ground state (12 atoms, 81 k-points, further k-points of its own for the field's response): 29 s on 16 vCPUs (Intel Xeon).", "phono3py and FourPhonon, phonon Boltzmann transport with three-phonon scattering and randomly sampled four-phonon processes, after a fit of force constants to given forces (12 atoms, 750 three-phonon q-points): 4.3 min on 16 vCPUs (AMD EPYC).", "Together these used 9.3 vCPU-hours."]}}